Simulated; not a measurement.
{"formula": "Mg3V2O8", "space_group": "Cmce", "property": "barrier to an ion's migration", "of": {"ion": "Mg", "charge": 2, "mechanism": "vacancy", "path": "the easiest"}, "method": {"name": "r²SCAN in a supercell, on paths from nudged elastic bands in the learned potential PET-MAD", "program": "The DFT code, with UPET 0.3.1 and ASE 3.30 for the paths", "known_error": "For doubly charged ions in crystals without moments we have compared only four barriers with measurements, which plain r²SCAN missed by 0.1 to 0.3 eV, three of them too low."}, "notes": ["The barrier is the least energy, above the lowest form of one isolated vacancy, at which the hops that were found join into an endless path. The energy to make the vacancy, its binding to other defects, and zero-point motion are left out.", "The supercell has 78 atoms and repeats every 8.3 Å, with the crystal's lattice held. The vacancy is made by removing Mg²⁺, against a uniform background charge, so no polaron goes with it.", "The potential's own values and the size corrections come from structures that the learned potential PET-MAD relaxed and DFT didn't. The potential was trained on r²SCAN, and has no notion of charge.", "Each energy has its own size correction, for the strain between the defect and its periodic copies, which the potential finds in a cell of 312 atoms.", "An element's sites are numbered in the order in which the structure lists them.", "Fixed settings of the search for hops, unless a run says otherwise: BFGS relaxes the defect's forms to 0.015 eV/Å or for 150 steps, whichever comes first. A band starts with 5 to 9 images between its ends, and has springs of 1 eV/Å² and the improved tangent. FIRE moves it to 0.3 eV/Å or for 25 steps, and then, with its top image climbing and looser limits for the others, to 0.04 eV/Å or for 80 steps. A band that passes a resting place is split there. A top image that hasn't settled is then moved on its own, by BFGS. A hop is given up if its ends relax to other places, if over 0.12 eV/Å is left on its top image, or if an atom jumps over 2.2 Å between images. In a larger cell BFGS relaxes each form and saddle to 0.01 eV/Å or for 110 steps, with a saddle kept from moving along its band. Any band still running 120 minutes into the search is stopped, and so is any relaxation at 180 minutes.", "Fixed settings of DFT's correction of a hop: it takes up to 10 quasi-Newton steps, which start from the potential's force constants and move no atom over 0.2 Å. They end once the next is predicted to change the energy by under 0.02 eV, or 0.06 after the last that is allowed, and that change is added. A saddle whose first forces reach 0.15 eV/Å (rms) is also tested by a step off it, if any step is left.", "The remaining notes are on the crystal's structure and ground state.", "In our tests on thirteen oxides of pentavalent V, the gap in r²SCAN was from 13% narrower than the measured one to 30% wider, and more often wider."], "caution": "Some of these results are doubtful; see the notes after them.", "values": {"barrier_eV": 1.16, "path_crosses_the_crystal": "along a", "hops_calculated_in_DFT": [{"between": "Mg2 and Mg2", "length_Å": 3.02, "direction": "along a", "saddle_above_the_lowest_form_eV": 1.16}, {"between": "Mg1 and Mg2", "length_Å": 3.0, "direction": "along ⟨212⟩", "saddle_above_the_lowest_form_eV": 1.18}], "neighbours_of_the_moving_ion": {"at_the_limiting_saddle": "4 O at 1.82 to 2.02 Å and 1 V at 2.62 Å", "nearest_other_atom_there": "V at 3.13 Å", "nearest_O_there_had_they_not_moved": "1.58 to 1.94 Å", "nearest_O_when_it_is_on_its_lattice_site": "6 at 2.02 to 2.14 Å"}, "size_correction_in_the_barrier_eV": -0.07, "by_the_learned_potential_alone": {"barrier_eV": 1.12, "energies_along_the_limiting_hop_without_size_correction_eV": [0.21, 0.63, 1.13, 1.19, 1.14, 0.61, 0.21], "limiting_hop_bows_by_Å": 0.7}}, "structure": {"cell": {"a": 6.032, "b": 11.436, "c": 8.292}, "sites": [["Mg", "4a", 0, 0, 0], ["Mg", "8e", 0.25, 0.1357, 0.25], ["V", "8f", 0, 0.1203, 0.6197], ["O", "8f", 0, 0.0024, 0.2458], ["O", "8f", 0, 0.2482, 0.7262], ["O", "16g", 0.2285, 0.1176, 0.501]], "relaxed_in": "r²SCAN", "starting_structure": "a calculated one from the Materials Project"}, "ground_state": {"method": "r²SCAN", "program": "dft", "energy_above_hull_meV_per_atom": 0, "magnetic_order": "none"}, "notes_on_the_results": {"notes": ["As the potential relaxes it, without DFT, the vacancy is lowest at Mg1. It is 0.19 eV higher at Mg2.", "For the vacancy, DFT's energy is that of a structure which the potential relaxed and DFT didn't, since DFT's forces on it were already small.", "On the potential's vacancy and saddle, r²SCAN found forces of 0.08 eV/Å (rms). Relaxing the saddle in r²SCAN moved atoms by up to 0.03 Å. That took 1 step for the saddle.", "By the potential alone, on structures that it relaxed and with its size corrections, joining hops into one network in the ac plane takes no more than its own easiest path.", "Joining hops into one network in all three directions takes 1.55 eV, by a calculation that rests partly on structures which only the potential relaxed.", "In the supercell the potential has 1.23 eV for the saddle that limits its own easiest path, and on the same structures, with no atom moved, a second potential, PET-OMat, has 1.21 eV.", "The search follows a limited number of forms and hops, and can miss a lower path. Of 6 candidate hops, 5 were followed to a saddle.", "The remaining notes are on the crystal's structure and ground state.", "Learned potentials relaxed some other structures of this formula and put them higher, and DFT didn't calculate them, so one may still be lower."]}, "run_times": {"this_property": ["The learned potential PET-MAD, relaxations and nudged elastic bands for a vacancy's hops (77 atoms, at least 5 paths, minima and saddles relaxed again with 311 atoms): 6.8 min on 16 vCPUs (Intel Xeon).", "The learned potential PET-MAD, finite-difference Hessian to precondition DFT's steps, 3 runs (77 atoms): 64 to 72 s each on 4 vCPUs (AMD EPYC), summing to 3.5 min.", "r²SCAN single point, 5 runs (77 atoms, 1 k-point, charged cell): 14 to 35 s each on 4 vCPUs, summing to 1.8 min.", "Together these used 2.2 vCPU-hours."]}}